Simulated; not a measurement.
{"formula": "Sc5Zr4N10", "space_group": "C2/m", "property": "optical response and colour of a metal", "method": {"name": "r²SCAN", "program": "dft", "known_error": "In our tests on 21 metals, its reflectance near 633 nm missed the measured one by 4 percentage points in the median, but by 19 to 28 in copper, TiN and AuAl₂, and in an earlier test by 38 in VN."}, "notes": ["The spectrum is that of independent particles, without local fields or spin–orbit coupling. The free electrons' damping isn't calculated, but taken as 0.1 eV. The transitions between bands are smeared by 0.1 eV, and their lifetimes, which would smooth peaks and dips, are left out.", "A reflectance is a flat surface's at normal incidence, and the colour is that of its mirror reflection in daylight. They and ε are means over polarisations. The film is free-standing and has that mean ε, and the sunlight is AM1.5G. The sphere is far smaller than the wavelength, and a value for a range is a mean over photon energy.", "The lowest plasmon is taken as the first energy at which ε₁ rises through zero with an ε₂ under 2, or under 5 if that zero is sharp. The strongest peak of energy loss can lie far higher."], "values": {"unscreened_plasma_energy_of_free_electrons_eV": 2.76, "least_unscreened_plasma_energy_over_polarisations_eV": 2.34, "polarisation_of_plasmon_and_onset": "in the direction in which the crystal conducts best", "lowest_plasmon_eV": 1.15, "interband_onset_eV": null, "width_of_clear_window_above_plasmon_eV": 0.83, "reflectance_percent": {"450 nm": 33, "550 nm": 30, "633 nm": 25, "650 nm": 24}, "permittivity_at_633_nm": {"ε1": 8.8, "ε2": 1.5}, "interband_ε2": {"0.5 eV": 14, "0.75 eV": 4.4, "1 eV": 2.2, "1.25 eV": 1.5, "1.5 eV": 1.3, "2 eV": 1.6, "3 eV": 6.9, "5 eV": 6.2}, "colour_CIELAB": {"L*": 61, "a*": -3, "b*": -4, "C*": 5}, "sunlight_absorbed_by_an_opaque_piece_percent": 70, "daylight_through_a_10_nm_film_percent": 59, "width_of_hyperbolic_range_eV": 0.0, "absorption_of_a_small_sphere_in_water_um2_per_um3": {"400 to 700 nm": 7.4, "700 to 1350 nm": 8.9}, "mean_interband_ε2_from_800_to_2500_nm": 3.5}, "structure": {"cell": {"a": 10.162, "b": 4.477, "c": 10.151, "beta": 90.08}, "sites": [["Sc", "2a", 0, 0, 0], ["Sc", "4i", 0.302, 0, 0.0963], ["Sc", "4i", 0.3998, 0, 0.7992], ["Zr", "4i", 0.0931, 0, 0.6952], ["Zr", "4i", 0.1999, 0, 0.4029], ["N", "2b", 0, 0.5, 0], ["N", "2c", 0, 0, 0.5], ["N", "4i", 0.0995, 0, 0.2029], ["N", "4i", 0.199, 0, 0.9003], ["N", "4i", 0.2837, 0, 0.6041], ["N", "4i", 0.3939, 0, 0.2875]], "relaxed_in": "r²SCAN", "starting_structure": "a calculated one from the Materials Project"}, "ground_state": {"method": "r²SCAN", "program": "dft", "energy_above_hull_meV_per_atom": 45, "magnetic_order": "none"}, "notes_on_the_results": {"notes": ["The free electrons' plasma energy is 2.76 eV (3.2 along b, 2.7 at 34° from c and 2.3 at 34° from a). The plasmon is given for light polarised in the direction in which the crystal conducts best. With the transitions between bands, the lowest plasmon lies at 1.15 eV, where that polarisation's ε₁ rises through zero and ε₂, with the free electrons' part, is 1.5.", "Up to 8 eV, the mean ε₂ of the transitions between bands has a local peak of 7.6 at 2.8 eV. For light polarised in the direction in which the crystal conducts best, the ε₂ of the transitions between bands is already over 1 at 0.3 eV, the lowest energy that is looked at, so no onset is given. But it falls under 1 higher up. Counting only energies below 5 eV, it stays there longest from 1.08 eV, and that stretch ends at 1.97 eV. It stays under 1 from the plasmon up to 1.97 eV, which is a clear window of 0.83 eV.", "At 633 nm, depending on the polarisation, the reflectance runs from 23 to 28%, a contrast of 4 points by the unrounded values.", "Between 0.5 and 5 eV, a small sphere of it in water absorbs with its most prominent peak at 0.99 eV, where its cross-section for each volume is 26 μm² per μm³ and ε is −3.2 + 2.3i for the polarisation that absorbs most. The sphere's plasmon needs ε₁ near −3.5 and a small ε₂.", "From 0.96 eV to 1.18 eV, ε₁ is negative for one polarisation and positive for another. But to count as hyperbolic it has to be larger in size than ε₂ in both, and no such range is 0.05 eV wide. Within that stretch it comes nearest at 1.05 eV, where ε is −1.8 + 1.9i along b and 2.1 + 2.0i at 26° from a."]}, "run_times": {"this_property": ["r²SCAN single point with independent-particle optics (19 atoms, 300 k-points, 119 empty bands): 32 min on 16 vCPUs (AMD EPYC)."]}}